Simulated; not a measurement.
{"formula": "K3ScPu2S6", "space_group": "C2/m", "property": "band gap", "method": {"name": "HSE06, without phonons or spin–orbit coupling", "program": "dft", "known_error": "We have no test on such magnets, and in our tests on four magnetic dioxides of actinides HSE06 missed the measured gap by 0.3 eV on average."}, "notes": ["Whether the gap is direct is judged in the zone of the magnetic cell, which is 4 times as large as the crystal's primitive cell and folds its bands.", "Spin–orbit coupling, which is left out, splits a partly filled f shell, and may change this gap markedly.", "The remaining notes are on the crystal's structure and ground state.", "A partly filled 5f shell has several states in r²SCAN, and a calculation can end in one that is up to 0.1 eV per atom above the lowest, with another gap and another ranking of the magnetic orders.", "r²SCAN puts the filled 5f levels of plutonium too high and the empty ones too low, so the real gap may be much wider than r²SCAN's.", "r²SCAN+rVV10 can choose the wrong magnetic order, or give one to a crystal that really has none."], "caution": "The crystal's structure or ground state is in some doubt; see the notes after the results.", "values": {"band_gap_eV": 2.48, "gap_type": "indirect", "least_direct_gap_eV": 2.52, "band_gap_with_spin_orbit_eV": null}, "structure": {"cell": {"a": 6.986, "b": 12.099, "c": 7.591, "beta": 107.86}, "sites": [["K", "2a", 0, 0, 0], ["K", "4g", 0, 0.3311, 0], ["Sc", "2d", 0, 0.5, 0.5], ["Pu", "4h", 0, 0.1664, 0.5], ["S", "4i", 0.2514, 0, 0.7018], ["S", "8j", 0.2255, 0.3418, 0.7015]], "relaxed_in": "r²SCAN+rVV10", "starting_structure": "a calculated one from the Alexandria database"}, "ground_state": {"method": "r²SCAN+rVV10", "program": "dft", "energy_above_hull_meV_per_atom": 11, "band_gap_eV": 0.89, "band_gap_with_spin_orbit_eV": 0.72, "magnetic_order": "antiferromagnetic"}, "notes_on_the_results": {"notes": ["HSE06 with spin–orbit coupling isn't set up here for magnets. The change that the coupling makes in r²SCAN+rVV10 would leave a gap of 2.31 eV, but what it does to this partly filled shell there needn't hold in HSE06.", "The remaining notes are on the crystal's structure and ground state.", "The ground state's moments on plutonium are the spins alone, without the orbital moments that spin–orbit coupling brings. The real moments on plutonium, and their order, may be quite different, or they may vanish.", "In its magnetic order, a distortion shifts atoms by up to 0.02 Å, which is averaged out in the structure that is given.", "The ground state's band edges weren't searched for again with spin–orbit coupling, so its gap with that may be too wide."]}, "run_times": {"this_property": ["HSE06 single point with band energies, with its SCF unconverged, 2 runs (48 atoms, 4 k-points, bands at 3 k-points, spin-polarised): 6.6 to 9.6 min each on 32 vCPUs (Intel Xeon).", "PBEsol+U single point, with its SCF unconverged, 2 runs (48 atoms, 4 k-points, spin-polarised): 5.0 to 8.0 min each on 4 vCPUs (Intel Xeon).", "PBEsol+U single point (48 atoms, 4 k-points, spin-polarised): 5.4 min on 16 vCPUs (Intel Xeon).", "PBEsol+U single point (48 atoms, 4 k-points, spin-polarised): 63 s on 4 vCPUs (Intel Xeon).", "PBEsol+U search for the lowest filling of the orbitals (48 atoms, 4 k-points, spin-polarised, light settings): 9.8 min on 16 vCPUs (Intel Xeon).", "HSE06 single point with band energies (48 atoms, 4 k-points, bands at 3 k-points, spin-polarised): 27 min on 32 vCPUs (Intel Xeon).", "Together these used 28 vCPU-hours."]}}